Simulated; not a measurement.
{"formula": "Cu2Mn3Cr(PO4)6", "space_group": "P1", "property": "magnetic ground state among collinear orders", "method": {"name": "r²SCAN+U (U = 1.7 eV on Mn and 1 eV on Cr)", "program": "dft", "known_error": "On oxides and halides with a U in our tests, it told rightly whether a magnet has a net moment or is an antiferromagnet in 158 of 184, missed measured ordered moments by 0.3 μB on average, and gave an order to 10 of 11 that really have none. Its competing phases and elements may have used any of our builds. Put on one zero, their energies agreed within 0.13 meV per atom in nine of ten, but about one magnetic run in fifty ended in another state."}, "notes": ["The moments are spins alone, and a site's is that within a sphere whose radius is about 0.4 of its atom's shortest bond.", "A label such as Cu1 counts that element's sites, in the structure's order.", "r²SCAN binds monovalent Cu in oxides too weakly against divalent Cu and the metal, by about 0.1 eV for each Cu atom in our test against measurement. So it makes Cu₂O unstable against CuO and Cu, though the real one is stable.", "With a U, an order of the d orbitals can distort a crystal far more than it really does."], "caution": "Some of these results are doubtful; see the notes after them.", "values": {"magnetic_order": "ferrimagnetic", "kind_of_order_is_decided_in_this_method": true, "net_moment_μB_per_formula_unit": 1.0, "magnetisation_T": 0.028, "site_moments_μB": {"Cu1": 0.72, "Cu2": 0.73, "Mn3": 2.54, "Mn2": -2.54, "Mn1": -3.26, "Cr": 2.38, "O14": 0.07, "O18": 0.07, "O22": 0.05, "O7": 0.03, "O20": 0.04, "O16": 0.03, "O11": 0.04, "O6": 0.04}, "list_of_orders_from_another_structure_or_filling": [{"order": "the ground state's order (spins opposed in none of the Cr–Cu2 pairs at 2.87 Å, all of the Cu2–Mn2 pairs at 2.88 Å, all of the Cu1–Mn1 pairs at 2.93 Å and all of the Cu1–Mn2 pairs at 4.85 Å)", "energy_meV_per_magnetic_atom": -6.2}, {"order": "spins opposed in all of the Cr–Cu2 pairs at 2.87 Å, none of the Cu2–Mn2 pairs at 2.88 Å, none of the Cu1–Mn1 pairs at 2.93 Å and none of the Cu1–Mn2 pairs at 4.85 Å", "energy_meV_per_magnetic_atom": -5.5}, {"order": "Cu opposed to Mn and Cr (spins opposed in all of the Cr–Cu2 pairs at 2.87 Å, all of the Cu2–Mn2 pairs at 2.88 Å, all of the Cu1–Mn1 pairs at 2.93 Å and all of the Cu1–Mn2 pairs at 4.85 Å)", "energy_meV_per_magnetic_atom": -3.2}, {"order": "Cr opposed to Cu and Mn (spins opposed in all of the Cr–Cu2 pairs at 2.87 Å, none of the Cu2–Mn2 pairs at 2.88 Å, none of the Cu1–Mn1 pairs at 2.93 Å and none of the Cu1–Mn2 pairs at 4.85 Å)", "energy_meV_per_magnetic_atom": -0.8}, {"order": "parallel spins", "energy_meV_per_magnetic_atom": 0}, {"order": "Cu and Cr opposed to Mn (spins opposed in none of the Cr–Cu2 pairs at 2.87 Å, all of the Cu2–Mn2 pairs at 2.88 Å, all of the Cu1–Mn1 pairs at 2.93 Å and all of the Cu1–Mn2 pairs at 4.85 Å)", "energy_meV_per_magnetic_atom": 0.6}]}, "structure": {"cell": {"a": 8.203, "b": 8.263, "c": 8.422, "alpha": 117.86, "beta": 91.93, "gamma": 118.6}, "sites": [["Cu", "1a", 0, 0, 0], ["Cu", "1a", 0.4962, 0.9912, 0.4867], ["Mn", "1a", 0.1326, 0.7023, 0.8394], ["Mn", "1a", 0.6362, 0.708, 0.3462], ["Mn", "1a", 0.8566, 0.2792, 0.1353], ["Cr", "1a", 0.359, 0.2761, 0.6346], ["P", "1a", 0.044, 0.7736, 0.5188], ["P", "1a", 0.2444, 0.4785, 0.0239], ["P", "1a", 0.4575, 0.2101, 0.2437], ["P", "1a", 0.5417, 0.789, 0.7427], ["P", "1a", 0.7503, 0.5106, 0.9611], ["P", "1a", 0.9414, 0.2004, 0.4519], ["O", "1a", 0.0096, 0.555, 0.364], ["O", "1a", 0.0492, 0.8007, 0.7127], ["O", "1a", 0.0766, 0.3009, 0.0494], ["O", "1a", 0.1066, 0.1782, 0.4917], ["O", "1a", 0.188, 0.6105, 0.987], ["O", "1a", 0.2483, 0.9564, 0.5413], ["O", "1a", 0.2577, 0.0463, 0.0839], ["O", "1a", 0.2992, 0.3485, 0.8693], ["O", "1a", 0.3817, 0.8207, 0.7981], ["O", "1a", 0.4031, 0.653, 0.2245], ["O", "1a", 0.4497, 0.1703, 0.4068], ["O", "1a", 0.5078, 0.442, 0.3225], ["O", "1a", 0.5078, 0.5722, 0.689], ["O", "1a", 0.5624, 0.8244, 0.5744], ["O", "1a", 0.5919, 0.3265, 0.7669], ["O", "1a", 0.6144, 0.1799, 0.169], ["O", "1a", 0.6798, 0.6242, 0.1154], ["O", "1a", 0.7339, 0.0043, 0.4177], ["O", "1a", 0.7437, 0.973, 0.9108], ["O", "1a", 0.8289, 0.3991, 0.0088], ["O", "1a", 0.8841, 0.8053, 0.4746], ["O", "1a", 0.9139, 0.6987, 0.9474], ["O", "1a", 0.9283, 0.1706, 0.2545], ["O", "1a", 0.9552, 0.4017, 0.6035]], "relaxed_in": "r²SCAN+U (U = 1.7 eV on Mn and 1 eV on Cr)", "starting_structure": "a calculated one from the Alexandria database"}, "ground_state": {"method": "r²SCAN+U", "program": "dft", "energy_above_hull_meV_per_atom": 48}, "notes_on_the_results": {"notes": ["By their coarse meshes of k-points, the list's energies can be several meV off.", "The runs in the list of orders had another structure, spin state or filling of the orbitals than the ground state, so their energies don't measure the coupling of its spins.", "The crystal's relaxation began in space group R3 with 36 atoms in the primitive cell, and didn't keep that symmetry.", "Spins are opposed in all of the Cu2–Mn2 pairs at 2.88 Å and in all of the Cu1–Mn1 pairs at 2.93 Å.", "This is the lowest state found from 71 collinear starts. The list's distances and energies, per Cu or Mn or Cr atom, are from rougher runs with fewer k-points, on one structure close to the final one. With the two compared states relaxed and with the full k-points, this state lies 7.0 meV per Cu or Mn or Cr atom below parallel spins. The list leaves out further states, from −2.2 up.", "The starting structure's symmetry leaves electrons in a partly filled degenerate level, so strains that split it were tried too, and led to this state.", "Parallel spins gain 90 meV per Cu or Mn or Cr atom on leaving the crystal's symmetry, under which the electrons share a degenerate level's orbitals equally. That comes from filling some of those orbitals rather than others, together with the distortion, and mostly from the filling if the atoms hardly move. The comparison of the orders allows for it.", "The electrons with a U may settle in several states, and this is the lowest that a search found in this cell. The orbitals with a U have less symmetry than the starting structure, and the atoms were free to follow. A run that starts from free atoms' orbitals, with high parallel spins, ends instead in a metal. That lies 3 meV per atom above the lowest state that a search of the orbitals finds, with both on a starting guess that a learned potential had relaxed and DFT hadn't.", "The crystal has moments on Cu, which has no U, and in our tests on such compounds the gap in r²SCAN+U was typically a third of HSE06's."]}}